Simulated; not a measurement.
{"fragment": "POF3", "formula": "POF3", "face": "Ir(111)", "about": "Part of a network of reactions for the thermal atomic layer deposition of Ir on itself. The slab was cut from the crystal at rev-vdW-DF2's lattice (a = 3.859 Å), and is 11.1 Å thick, with its lowest 67% of atoms held. In rev-vdW-DF2's tests of this slab with Cl, CO and an adatom, a finer k-mesh than the energies' moved an energy of adsorption by up to 0.02 eV (1.0%), a wider cell (where the site was the same) by 0.05 eV (2.3%), and more held layers by 0.06 eV (2.9%), where the percentages are of those energies' mean size.", "method": "Plane-wave PAW DFT. rev-vdW-DF2 made the structures and vibrations, from starts that learned potentials proposed, and r²SCAN+rVV10, optB88-vdW and RPBE are single points on those structures. optB88-vdW is close kin to rev-vdW-DF2, so their agreement shows little, and RPBE has no dispersion, so it binds large fragments too weakly. A star marks what is adsorbed. Each fragment is alone in its cell on a clean face, where a film that grows is crowded and rough. Energies are electronic, with no zero-point energy unless they say so. The slab is Ir96, with its lowest 64 atoms held, in a cell of 1.03 nm² by 30 Å, with a dipole correction. Its k-mesh is 2×2 shifted for structures and 3×3 shifted for energies, which are extrapolated from a Gaussian smearing of 0.2 eV. Each energy had a search for lower electronic states. rev-vdW-DF2's also tested for a magnet, and the other methods have spin only where it found one. Free molecules and solids were relaxed in rev-vdW-DF2 too, in cells and meshes of their own, and each method has one cutoff for them and the slab. Atoms count as bonded within 1.22 times the sum of their covalent radii plus 0.1 Å, and hollows of different stacking aren't told apart. Wavenumbers are with the slab held still, so by the reduced mass the stretch of a bond to one of its atoms is too low, by up to about half where that atom is much the lighter.", "search": "The learned potential PET-MAD relaxed 112 starts, which were made by docking it at random sites. It then tried 96 changes to the lowest. Another learned potential relaxed 144 more starts. DFT relaxed 5 of the proposed structures.", "known_errors": ["Against 9 binding energies of H, O and small molecules on Ru, Rh and Ir, derived from measurements, the mean absolute error was 0.33 eV (29% of the mean size) in rev-vdW-DF2, 0.49 (43%) in r²SCAN+rVV10, 0.33 (29%) in optB88-vdW and 0.29 (25%) in RPBE. In rev-vdW-DF2, all of them were too strong. RPBE's error is mostly that of NH₃ and two alkanes, which it binds too weakly or not at all. In rev-vdW-DF2, 7 differences between them of over 0.2 eV (0.61 on average) were 25% off, and 100% had the right sign. So rev-vdW-DF2 missed our pass mark (0.2 eV and 25%, with differences under 50% off and 85% right in sign). Trends between faces are barely tested. No measured case had a halogen, a precursor or a large ligand, or was on Mo or a compound.", "A random 75 early fragments were searched again, about three times as hard and from another seed. In rev-vdW-DF2 that found a state over 0.1 eV lower (3% of a mean formation energy) in 6 of them, by at most 0.8 eV. The larger ones among them had had about 50 to 65 starts on PET-MAD, where later ones have 112."], "first_starts_that_became_something_else_on_PET-MAD": {"PF2O* + F*": 53}, "adsorption_energy_eV": {"reaction": "POF3(g) → POF3*", "rev-vdW-DF2": -0.42, "r²SCAN+rVV10": -0.63, "optB88-vdW": -0.43, "RPBE": 0.57, "range": "1.20 eV, 234% of their mean size (0.21 eV without RPBE)", "signs": "differ, but only by RPBE's"}, "formation_energy_eV": {"reaction": "H2O(g) + PH3(g) + 3 HF(g) → POF3* + 4 H2(g)", "rev-vdW-DF2": -2.17, "r²SCAN+rVV10": -2.67, "optB88-vdW": -2.34, "RPBE": -0.65, "range": "2.02 eV, 103% of their mean size (0.50 eV without RPBE)", "signs": "agree"}, "desorption": {"about": "Whole, by detailed balance with an ideal gas, assuming that every collision sticks with no barrier, on 15 sites a nm². It may react sooner. The adsorbate's atoms vibrate harmonically on a rigid slab, with imaginary modes and those under 50 cm⁻¹ raised to that, which understates the entropy of what is loosely bound.", "°C": [200, 300, 400], "rev-vdW-DF2_zero_point_change_on_adsorbing_eV": -0.01, "free_energy_of_adsorption_at_10_Pa_eV": {"r²SCAN+rVV10": [0.64, 0.9, 1.16]}, "log10_rate_constant_per_s": {"r²SCAN+rVV10": [10.7, 11.8, 12.5]}, "unbound_at_this_structure_or_too_weakly_bound_for_a_rate_in": ["rev-vdW-DF2", "optB88-vdW", "RPBE"]}, "in_rev-vdW-DF2": {"bonded": "O to 2 Ir; P to 1 Ir", "bonds_to_the_slab_Å": {"O1–Ir(s)": [2.12, 2.12], "P2–Ir(s)": [2.3]}, "own_bonds_Å": {"O1–P2": 1.82, "P2–F3": 1.58, "P2–F4": 1.58, "P2–F5": 1.63}, "bader_charge_e": -0.59, "bader_charges_e": {"O1": -0.99, "P2": 2.77, "F3": -0.79, "F4": -0.79, "F5": -0.79}, "work_function_eV": {"clean": 5.75, "with_it": 6.21}, "d_band_centre_of_the_bonded_atoms_when_clean_eV": -2.13, "largest_move_of_a_slab_atom_Å": 0.1, "wavenumbers_cm-1": "51 93 95 186 190 195 302 402 412 443 503 559 683 806 852", "poses_and_their_eV_above_it_on_the_structures_mesh": [["O to 2 Ir; P to 1 Ir", 0.0], ["no bond to the slab", 0.12], ["O to 1 Ir; P to 1 Ir", 0.26]], "structure_Å": "O1 0.00 0.00 1.68; P2 1.48 0.85 2.29; F3 0.51 1.76 3.15; F4 1.77 -0.44 3.16; F5 2.78 1.61 2.93; Ir(s) -0.79 1.11 0.06; Ir(s) 0.57 -1.24 0.06; Ir(s) 2.02 1.16 0.08"}, "run_times": ["a search for a fragment's poses with the learned potential PET-MAD (101 atoms): 1,012 s on 16 vCPUs (AMD EPYC).", "relaxations with a learned potential, and not DFT (101 atoms): 23 s on one shared H100.", "rev-vdW-DF2 relaxation of a slab, 6 runs (96 to 101 atoms): 58 to 462 s each on 16 vCPUs (AMD EPYC).", "rev-vdW-DF2 single point on a slab, with a search for lower electronic states, 3 runs (96 to 101 atoms): 37 to 900 s each on 16 vCPUs (AMD EPYC).", "r²SCAN+rVV10 single point on a slab, with a search for lower electronic states, 2 runs (96 to 101 atoms): 276 to 332 s each on 16 vCPUs (AMD EPYC).", "optB88-vdW single point on a slab, with a search for lower electronic states, 2 runs (96 to 101 atoms): 70 to 99 s each on 16 vCPUs (AMD EPYC).", "RPBE single point on a slab, with a search for lower electronic states, 2 runs (96 to 101 atoms): 52 to 62 s each on 16 vCPUs (AMD EPYC).", "rev-vdW-DF2 force constants of an adsorbate by finite differences in the DFT code (101 atoms): 744 s on 16 vCPUs (AMD EPYC)."]}